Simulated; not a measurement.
{"material": "amorphous MgZnO₂ on Si", "family": "amorphous insulators on silicon, germanium and other cubic channels", "design": {"channel": "Si", "host": "Zn", "guest": "Mg", "share": 0.5, "nitrogen": 0}, "what": "one periodic stack of amorphous MgZnO₂ and Si(001), with two interfaces", "formula": "Mg38Zn38O92Si88", "method": "A stack is periodic, with two abrupt interfaces on Si(001), and has no native oxide, interlayer, hydrogen or fixed charge. The insulator has just enough extra anions to take the electrons of the faces' cut bonds. The insulator was melted and quenched between the faces by the learned potential PET-MAD, with every mass set to 25 u, under restraints that keep the channel whole, its back bonds free of anions, the anions apart and the film unpolarised. Then r²SCAN relaxed it for up to about eight steps at one k-point, with the channel's inner planes held, and lined up the two sides by the potentials at their atoms. The insulator's edges are medians over 6 cells of the glass alone, which PET-MAD quenched and r²SCAN relaxed. They are from PBE0 with 1/ε∞ of exact exchange, in one snapshot of PET-MAD's zero-point and 300 K vibrations. The channel's edges are HSE06's at r²SCAN's lattice, with the valence edge raised as spin–orbit coupling raises r²SCAN's. The code is our DFT code, but for the channel's lattice and spin–orbit shift and the glass's ε∞, which are VASP's.", "check_against_measurements": {"summary": "This method failed its check, against internal photoemission from one group on 12 channels and photoemission from seven groups on silicon. Between channels, a change in the insulator's conduction edge over the channel's valence edge was 0.68 eV off (root mean square), where 0.5 was allowed and predicting no change gives 0.70. A change of insulator was 0.69 eV off for electrons, against 0.64, and 0.87 for holes, against 0.92. Without silica, both were about twice as far off as predicting no change. Against internal photoemission, the conduction edges of insulators other than silica lay 0.5 eV too low on silicon, on average, and 0.5 eV too high on germanium. Barriers for holes were 0.7 eV too high on average, and Al₂O₃'s and HfO₂'s on silicon 0.9 to 2.3 eV too high. Nine of the alloy channels weren't compared, SiGe among them. The channel's gap, which the barrier for electrons subtracts, is unchecked, as are the density, the permittivity and the bonds.", "properties": {}}, "caveats": ["The potential feels no long-range field, and it sets where the ions near the interface end up, and so the interface's dipole. Melting eight pairs again in r²SCAN moved their mean barriers by up to 0.7 eV, and the standard errors leave that out.", "A stack has a gap if r²SCAN gives it over 0.3 eV at its one k-point. The others are averaged in, and the mean is unsound if they are the majority.", "By our own rule, a cell is partly crystallised if its cations' strongest Bragg peak is over half a perfect crystal's. Glassy ones have 0.15 to 0.4 of it, and some lie between.", "The hybrid's gaps of these glasses can miss those of real films by about 2 eV either way. Silica's is 9.9 eV against a measured 8.9 (Afanas'ev and Stesmans, 2000)."], "against_photoemission": "This very pair wasn't compared. In the check's MgO on Si, the insulator's conduction edge over the channel's valence edge is 0.80 eV below one group's measured value, and the barrier for holes is 0.31 eV above what follows from that group's gap of the insulator. This design may miss by another amount.", "this_stack": {"electron_barrier_ev": 0.084, "hole_barrier_ev": 2.827, "r2scan_gap_at_one_k_point_ev": 0.103}, "mean_of_all_stacks": {"electron_barrier_ev": -0.183, "hole_barrier_ev": 3.095, "percent_with_a_gap": 50.0}, "partly_crystallised": false, "strongest_bragg_peak_of_the_cations": 0.243, "mean_atom_of_the_channel_faces": {"bonds_to_insulator_anions": 2.062, "bonds_to_insulator_cations": 0.062, "bonds_along_the_face": 0.0, "share_with_under_four_bonds": 0.0}, "largest_force_left_ev_angstrom": 0.043, "quench_ps": 14.4, "structure_from_learned_potential": {"lattice_angstrom": [[10.88, 0.0, 0.0], [0.0, 10.88, 0.0], [0.0, 0.0, 33.512]], "sites_fractional": [["Si", 0.0121, 0.0446, 0.4085], ["Si", 0.237, 0.2324, 0.4032], ["Si", 0.9734, 0.4719, 0.408], ["Si", 0.2563, 0.777, 0.411], ["Si", 0.4611, 0.987, 0.4075], ["Si", 0.7561, 0.2813, 0.3973], ["Si", 0.4965, 0.5589, 0.4344], ["Si", 0.7326, 0.7397, 0.4088], ["Si", 0.1212, 0.3749, 0.3658], ["Si", 0.3681, 0.1213, 0.3612], ["Si", 0.1141, 0.8824, 0.3697], ["Si", 0.376, 0.623, 0.3741], ["Si", 0.608, 0.3934, 0.364], ["Si", 0.8753, 0.1354, 0.3629], ["Si", 0.62, 0.8819, 0.3699], ["Si", 0.8685, 0.6218, 0.3679], ["Si", 0.0027, 0.2536, 0.3229], ["Si", 0.2419, 0.994, 0.324], ["Si", 0.9967, 0.7499, 0.3275], ["Si", 0.2528, 0.5028, 0.3279], ["Si", 0.5011, 0.251, 0.3244], ["Si", 0.748, 0.0001, 0.3262], ["Si", 0.4992, 0.7483, 0.3284], ["Si", 0.7471, 0.4994, 0.3244], ["Si", 0.125, 0.125, 0.2841], ["Si", 0.375, 0.375, 0.2841], ["Si", 0.125, 0.625, 0.2841], ["Si", 0.375, 0.875, 0.2841], ["Si", 0.625, 0.125, 0.2841], ["Si", 0.875, 0.375, 0.2841], ["Si", 0.625, 0.625, 0.2841], ["Si", 0.875, 0.875, 0.2841], ["Si", 0.0, 0.0, 0.2435], ["Si", 0.25, 0.25, 0.2435], ["Si", 0.0, 0.5, 0.2435], ["Si", 0.25, 0.75, 0.2435], ["Si", 0.5, 0.0, 0.2435], ["Si", 0.75, 0.25, 0.2435], ["Si", 0.5, 0.5, 0.2435], ["Si", 0.75, 0.75, 0.2435], ["Si", 0.125, 0.375, 0.2029], ["Si", 0.375, 0.125, 0.2029], ["Si", 0.125, 0.875, 0.2029], ["Si", 0.375, 0.625, 0.2029], ["Si", 0.625, 0.375, 0.2029], ["Si", 0.875, 0.125, 0.2029], ["Si", 0.625, 0.875, 0.2029], ["Si", 0.875, 0.625, 0.2029], ["Si", 0.0, 0.25, 0.1623], ["Si", 0.25, 0.0, 0.1623], ["Si", 0.0, 0.75, 0.1623], ["Si", 0.25, 0.5, 0.1623], ["Si", 0.5, 0.25, 0.1623], ["Si", 0.75, 0.0, 0.1623], ["Si", 0.5, 0.75, 0.1623], ["Si", 0.75, 0.5, 0.1623], ["Si", 0.125, 0.125, 0.1217], ["Si", 0.375, 0.375, 0.1217], ["Si", 0.125, 0.625, 0.1217], ["Si", 0.375, 0.875, 0.1217], ["Si", 0.625, 0.125, 0.1217], ["Si", 0.875, 0.375, 0.1217], ["Si", 0.625, 0.625, 0.1217], ["Si", 0.875, 0.875, 0.1217], ["Si", 0.9969, 0.0018, 0.0798], ["Si", 0.2507, 0.2523, 0.08], ["Si", 0.0002, 0.4997, 0.0783], ["Si", 0.2544, 0.7483, 0.0818], ["Si", 0.503, 0.9944, 0.081], ["Si", 0.7562, 0.2477, 0.081], ["Si", 0.4997, 0.4977, 0.0818], ["Si", 0.7546, 0.7492, 0.0787], ["Si", 0.1272, 0.3751, 0.0364], ["Si", 0.3809, 0.1233, 0.0421], ["Si", 0.1303, 0.8744, 0.0428], ["Si", 0.3789, 0.6239, 0.0407], ["Si", 0.6281, 0.3729, 0.0433], ["Si", 0.8779, 0.1303, 0.0361], ["Si", 0.6291, 0.8758, 0.0377], ["Si", 0.8804, 0.6272, 0.0349], ["Si", 0.0304, 0.2293, 0.9921], ["Si", 0.2376, 0.0167, 0.0027], ["Si", 0.0364, 0.7407, 0.9968], ["Si", 0.2374, 0.5226, 0.9978], ["Si", 0.523, 0.2305, 0.0023], ["Si", 0.7309, 0.0237, 0.996], ["Si", 0.524, 0.7244, 0.9986], ["Si", 0.7274, 0.5104, 0.9996], ["O", 0.1651, 0.0312, 0.6706], ["Mg", 0.3731, 0.3555, 0.9221], ["Mg", 0.988, 0.7356, 0.564], ["Mg", 0.5798, 0.6017, 0.6422], ["O", 0.3448, 0.804, 0.8146], ["Zn", 0.3151, 0.6955, 0.6089], ["Zn", 0.1673, 0.1872, 0.7042], ["O", 0.4882, 0.7365, 0.6167], ["O", 0.3078, 0.7718, 0.5513], ["Zn", 0.1771, 0.2784, 0.5021], ["O", 0.7802, 0.2468, 0.5141], ["O", 0.755, 0.9931, 0.5153], ["Mg", 0.678, 0.5665, 0.5584], ["Mg", 0.8901, 0.8944, 0.4874], ["O", 0.4847, 0.0645, 0.4477], ["O", 0.1968, 0.7354, 0.4537], ["O", 0.2339, 0.5249, 0.6023], ["Zn", 0.9669, 0.9885, 0.8377], ["O", 0.4901, 0.5061, 0.5533], ["Zn", 0.0973, 0.0343, 0.5428], ["O", 0.3752, 0.2734, 0.6215], ["O", 0.1308, 0.1172, 0.9941], ["O", 0.0506, 0.2597, 0.7434], ["Zn", 0.541, 0.5808, 0.8511], ["O", 0.116, 0.6034, 0.8458], ["Mg", 0.4423, 0.6678, 0.5291], ["Zn", 0.2057, 0.9019, 0.8013], ["Zn", 0.1102, 0.435, 0.8447], ["Zn", 0.6995, 0.3109, 0.6158], ["Mg", 0.4061, 0.9029, 0.9256], ["O", 0.408, 0.6027, 0.4717], ["O", 0.2121, 0.1133, 0.5078], ["O", 0.8687, 0.1092, 0.6888], ["Zn", 0.6741, 0.3541, 0.7002], ["O", 0.1264, 0.1386, 0.4191], ["O", 0.2033, 0.0142, 0.5882], ["Zn", 0.0571, 0.7086, 0.6623], ["O", 0.7053, 0.895, 0.5979], ["O", 0.0239, 0.875, 0.5258], ["O", 0.4628, 0.2945, 0.9653], ["Zn", 0.9491, 0.2002, 0.6436], ["O", 0.2401, 0.3837, 0.8033], ["Zn", 0.9554, 0.508, 0.504], ["O", 0.6636, 0.1619, 0.5871], ["Zn", 0.7123, 0.6701, 0.4852], ["O", 0.6853, 0.1858, 0.748], ["Zn", 0.685, 0.0979, 0.6952], ["O", 0.6254, 0.6173, 0.9883], ["Mg", 0.5608, 0.8894, 0.6328], ["Mg", 0.8627, 0.2506, 0.745], ["O", 0.2843, 0.7863, 0.8993], ["Mg", 0.6839, 0.369, 0.8353], ["Zn", 0.5641, 0.1552, 0.8778], ["O", 0.1377, 0.6323, 0.9873], ["O", 0.3371, 0.9264, 0.7351], ["Mg", 0.9089, 0.9171, 0.9219], ["O", 0.5664, 0.9387, 0.7912], ["Mg", 0.5105, 0.1583, 0.6157], ["O", 0.694, 0.2211, 0.4381], ["O", 0.7807, 0.9707, 0.9553], ["O", 0.0185, 0.8157, 0.9555], ["O", 0.8794, 0.3249, 0.6095], ["O", 0.2592, 0.4321, 0.5073], ["O", 0.2372, 0.7333, 0.6621], ["O", 0.5921, 0.7104, 0.751], ["O", 0.6132, 0.7206, 0.528], ["O", 0.5243, 0.401, 0.7252], ["O", 0.0804, 0.6275, 0.5256], ["O", 0.382, 0.5417, 0.8743], ["Zn", 0.8455, 0.5783, 0.6977], ["O", 0.8554, 0.3787, 0.4214], ["Zn", 0.535, 0.29, 0.7687], ["Mg", 0.4124, 0.0165, 0.6886], ["Zn", 0.3287, 0.1201, 0.8523], ["O", 0.9612, 0.0907, 0.5885], ["O", 0.6215, 0.6504, 0.4308], ["Mg", 0.3909, 0.0928, 0.4996], ["Mg", 0.428, 0.7908, 0.7613], ["O", 0.0338, 0.8232, 0.7106], ["Zn", 0.6781, 0.808, 0.7107], ["O", 0.704, 0.5134, 0.8717], ["O", 0.4235, 0.0101, 0.6297], ["Mg", 0.1723, 0.781, 0.5107], ["O", 0.8788, 0.8122, 0.877], ["Mg", 0.8009, 0.1202, 0.4739], ["Mg", 0.0291, 0.4309, 0.7139], ["O", 0.5376, 0.4477, 0.8069], ["O", 0.7333, 0.6859, 0.669], ["O", 0.6832, 0.485, 0.6132], ["Zn", 0.5241, 0.5508, 0.7574], ["Mg", 0.0681, 0.969, 0.6228], ["Mg", 0.4909, 0.8806, 0.8402], ["O", 0.5913, 0.9486, 0.6878], ["Zn", 0.9054, 0.2631, 0.5554], ["Zn", 0.2019, 0.878, 0.6996], ["O", 0.6216, 0.1251, 0.9867], ["Zn", 0.1498, 0.4344, 0.6436], ["O", 0.605, 0.7449, 0.845], ["Mg", 0.5034, 0.2485, 0.4447], ["O", 0.4649, 0.7589, 0.9554], ["Mg", 0.7212, 0.3742, 0.4768], ["Zn", 0.8852, 0.1917, 0.8303], ["O", 0.8399, 0.675, 0.8089], ["Mg", 0.4368, 0.4123, 0.5061], ["O", 0.9613, 0.5792, 0.7431], ["O", 0.8092, 0.8634, 0.7468], ["Mg", 0.3924, 0.3679, 0.8391], ["Zn", 0.1271, 0.2322, 0.7963], ["Mg", 0.8681, 0.5022, 0.6159], ["Mg", 0.3633, 0.0894, 0.7662], ["Mg", 0.7622, 0.6828, 0.8647], ["Zn", 0.8685, 0.5144, 0.7886], ["Mg", 0.2087, 0.5585, 0.4691], ["O", 0.7612, 0.4374, 0.9598], ["Zn", 0.7969, 0.0366, 0.5806], ["O", 0.3541, 0.1791, 0.713], ["O", 0.0402, 0.5075, 0.4497], ["O", 0.7774, 0.5191, 0.5053], ["O", 0.8295, 0.3502, 0.7973], ["O", 0.4879, 0.0047, 0.5414], ["Mg", 0.4218, 0.3282, 0.6797], ["Zn", 0.9167, 0.9556, 0.7104], ["Mg", 0.3591, 0.9359, 0.5766], ["O", 0.552, 0.4314, 0.4548], ["O", 0.844, 0.6397, 0.5786], ["Zn", 0.1591, 0.485, 0.5527], ["Zn", 0.1545, 0.8881, 0.9211], ["Mg", 0.6217, 0.1515, 0.5314], ["O", 0.2989, 0.4934, 0.9545], ["O", 0.9929, 0.5403, 0.6581], ["O", 0.9346, 0.0235, 0.4497], ["Mg", 0.6285, 0.8901, 0.5422], ["O", 0.5325, 0.3283, 0.8863], ["O", 0.0421, 0.8518, 0.8052], ["O", 0.357, 0.6236, 0.7457], ["O", 0.4568, 0.0128, 0.8802], ["O", 0.0383, 0.2787, 0.8485], ["O", 0.0333, 0.3621, 0.5314], ["O", 0.2802, 0.966, 0.9596], ["O", 0.8385, 0.3929, 0.706], ["O", 0.0542, 0.0112, 0.8942], ["O", 0.1166, 0.2628, 0.651], ["Zn", 0.8082, 0.7664, 0.6196], ["O", 0.4387, 0.5022, 0.6565], ["Mg", 0.2478, 0.144, 0.6267], ["O", 0.3651, 0.8777, 0.4207], ["O", 0.6013, 0.2355, 0.6636], ["Zn", 0.9948, 0.726, 0.8458], ["Mg", 0.3532, 0.6395, 0.9255], ["Zn", 0.2753, 0.6795, 0.85], ["O", 0.7027, 0.184, 0.8432], ["Mg", 0.3201, 0.5942, 0.6887], ["O", 0.2757, 0.2586, 0.8835], ["O", 0.8038, 0.7815, 0.4503], ["Mg", 0.6945, 0.7951, 0.7917], ["Zn", 0.6498, 0.0874, 0.7967], ["O", 0.3203, 0.2846, 0.439], ["O", 0.4498, 0.1951, 0.8076], ["Zn", 0.4069, 0.44, 0.6004], ["Zn", 0.6568, 0.4123, 0.9176], ["Mg", 0.9543, 0.7564, 0.7617], ["O", 0.9878, 0.8108, 0.619], ["O", 0.0164, 0.2627, 0.9464], ["Zn", 0.2607, 0.4827, 0.7588], ["O", 0.2086, 0.4542, 0.703], ["O", 0.4942, 0.2435, 0.5046], ["Mg", 0.0974, 0.1954, 0.899], ["O", 0.2254, 0.0789, 0.8055]]}, "structure_after_r2scan": {"lattice_angstrom": [[10.88, 0.0, 0.0], [0.0, 10.88, 0.0], [0.0, 0.0, 33.512]], "sites_fractional": [["Si", 0.0134, 0.042, 0.4092], ["Si", 0.2357, 0.2309, 0.4033], ["Si", 0.9743, 0.4706, 0.408], ["Si", 0.2588, 0.7733, 0.4116], ["Si", 0.4621, 0.9836, 0.4076], ["Si", 0.7613, 0.2753, 0.3988], ["Si", 0.4961, 0.5577, 0.4352], ["Si", 0.732, 0.7376, 0.4092], ["Si", 0.1212, 0.3742, 0.3662], ["Si", 0.3662, 0.1173, 0.362], ["Si", 0.1149, 0.8792, 0.3699], ["Si", 0.378, 0.6193, 0.3735], ["Si", 0.6192, 0.3782, 0.3603], ["Si", 0.8762, 0.1307, 0.3626], ["Si", 0.621, 0.8807, 0.3704], ["Si", 0.8698, 0.622, 0.3689], ["Si", 0.0023, 0.2532, 0.3233], ["Si", 0.2407, 0.9922, 0.3241], ["Si", 0.9964, 0.7492, 0.3274], ["Si", 0.252, 0.5013, 0.3277], ["Si", 0.4948, 0.2462, 0.3241], ["Si", 0.7467, 0.9985, 0.3261], ["Si", 0.4996, 0.7478, 0.3285], ["Si", 0.7497, 0.503, 0.3243], ["Si", 0.125, 0.125, 0.2841], ["Si", 0.375, 0.375, 0.2841], ["Si", 0.125, 0.625, 0.2841], ["Si", 0.375, 0.875, 0.2841], ["Si", 0.625, 0.125, 0.2841], ["Si", 0.875, 0.375, 0.2841], ["Si", 0.625, 0.625, 0.2841], ["Si", 0.875, 0.875, 0.2841], ["Si", 0.0, 0.0, 0.2435], ["Si", 0.25, 0.25, 0.2435], ["Si", 0.0, 0.5, 0.2435], ["Si", 0.25, 0.75, 0.2435], ["Si", 0.5, 0.0, 0.2435], ["Si", 0.75, 0.25, 0.2435], ["Si", 0.5, 0.5, 0.2435], ["Si", 0.75, 0.75, 0.2435], ["Si", 0.125, 0.375, 0.2029], ["Si", 0.375, 0.125, 0.2029], ["Si", 0.125, 0.875, 0.2029], ["Si", 0.375, 0.625, 0.2029], ["Si", 0.625, 0.375, 0.2029], ["Si", 0.875, 0.125, 0.2029], ["Si", 0.625, 0.875, 0.2029], ["Si", 0.875, 0.625, 0.2029], ["Si", 0.0, 0.25, 0.1623], ["Si", 0.25, 0.0, 0.1623], ["Si", 0.0, 0.75, 0.1623], ["Si", 0.25, 0.5, 0.1623], ["Si", 0.5, 0.25, 0.1623], ["Si", 0.75, 0.0, 0.1623], ["Si", 0.5, 0.75, 0.1623], ["Si", 0.75, 0.5, 0.1623], ["Si", 0.125, 0.125, 0.1217], ["Si", 0.375, 0.375, 0.1217], ["Si", 0.125, 0.625, 0.1217], ["Si", 0.375, 0.875, 0.1217], ["Si", 0.625, 0.125, 0.1217], ["Si", 0.875, 0.375, 0.1217], ["Si", 0.625, 0.625, 0.1217], ["Si", 0.875, 0.875, 0.1217], ["Si", 0.9968, 0.0022, 0.0801], ["Si", 0.2499, 0.2533, 0.0801], ["Si", 0.9991, 0.501, 0.0787], ["Si", 0.2541, 0.7484, 0.0821], ["Si", 0.5002, 0.998, 0.0807], ["Si", 0.7563, 0.2475, 0.0814], ["Si", 0.4993, 0.4983, 0.0822], ["Si", 0.7527, 0.7503, 0.0789], ["Si", 0.1247, 0.3755, 0.037], ["Si", 0.3811, 0.13, 0.0408], ["Si", 0.1313, 0.876, 0.0433], ["Si", 0.3782, 0.6234, 0.0411], ["Si", 0.6305, 0.3762, 0.0444], ["Si", 0.877, 0.1293, 0.0365], ["Si", 0.6249, 0.8759, 0.0382], ["Si", 0.8803, 0.6292, 0.0353], ["Si", 0.0276, 0.2296, 0.9937], ["Si", 0.237, 0.0192, 0.0034], ["Si", 0.0371, 0.7411, 0.9982], ["Si", 0.2356, 0.5225, 0.9992], ["Si", 0.5287, 0.2387, 0.0023], ["Si", 0.7277, 0.0232, 0.9976], ["Si", 0.5222, 0.7233, 0.9992], ["Si", 0.7284, 0.5124, 0.0004], ["O", 0.1552, 0.0315, 0.6711], ["Mg", 0.3691, 0.3535, 0.9234], ["Mg", 0.9895, 0.7297, 0.5647], ["Mg", 0.5762, 0.5989, 0.6434], ["O", 0.337, 0.8078, 0.8151], ["Zn", 0.3128, 0.6928, 0.61], ["Zn", 0.1599, 0.1867, 0.7049], ["O", 0.4869, 0.7335, 0.6164], ["O", 0.3064, 0.7696, 0.552], ["Zn", 0.1763, 0.2714, 0.5033], ["O", 0.7803, 0.2426, 0.5144], ["O", 0.7533, 0.9885, 0.5152], ["Mg", 0.677, 0.5635, 0.5594], ["Mg", 0.8893, 0.8903, 0.4882], ["O", 0.4853, 0.0605, 0.4479], ["O", 0.2, 0.7307, 0.454], ["O", 0.2302, 0.5226, 0.6029], ["Zn", 0.9521, 0.9783, 0.843], ["O", 0.4887, 0.5017, 0.554], ["Zn", 0.0947, 0.0305, 0.5432], ["O", 0.3733, 0.2711, 0.6215], ["O", 0.1289, 0.1177, 0.9941], ["O", 0.0431, 0.2599, 0.7443], ["Zn", 0.5334, 0.5851, 0.8533], ["O", 0.1095, 0.6033, 0.8468], ["Mg", 0.4418, 0.6644, 0.5313], ["Zn", 0.1958, 0.9057, 0.804], ["Zn", 0.1026, 0.4348, 0.846], ["Zn", 0.6973, 0.3088, 0.6166], ["Mg", 0.4038, 0.9021, 0.9264], ["O", 0.4088, 0.5961, 0.4731], ["O", 0.2118, 0.106, 0.5075], ["O", 0.8638, 0.0885, 0.68], ["Zn", 0.6718, 0.3462, 0.7025], ["O", 0.1252, 0.1378, 0.4198], ["O", 0.1999, 0.0124, 0.5891], ["Zn", 0.0547, 0.7074, 0.6633], ["O", 0.7033, 0.8915, 0.598], ["O", 0.0235, 0.8686, 0.526], ["O", 0.4864, 0.3109, 0.9633], ["Zn", 0.948, 0.2023, 0.6441], ["O", 0.2323, 0.3831, 0.8046], ["Zn", 0.9541, 0.5019, 0.505], ["O", 0.6615, 0.1595, 0.5875], ["Zn", 0.7131, 0.6659, 0.4861], ["O", 0.6864, 0.1878, 0.7474], ["Zn", 0.6877, 0.0951, 0.695], ["O", 0.6257, 0.6185, 0.9888], ["Mg", 0.5588, 0.8867, 0.633], ["Mg", 0.8567, 0.2632, 0.7514], ["O", 0.2797, 0.7877, 0.9002], ["Mg", 0.6741, 0.3741, 0.8398], ["Zn", 0.5557, 0.1566, 0.8779], ["O", 0.1389, 0.6339, 0.9875], ["O", 0.3359, 0.9271, 0.7344], ["Mg", 0.9056, 0.9177, 0.9247], ["O", 0.5619, 0.9421, 0.7913], ["Mg", 0.5088, 0.1564, 0.6168], ["O", 0.6955, 0.2165, 0.4385], ["O", 0.7737, 0.9693, 0.9564], ["O", 0.0159, 0.8151, 0.9568], ["O", 0.8766, 0.324, 0.6095], ["O", 0.2585, 0.4247, 0.5083], ["O", 0.235, 0.7322, 0.6623], ["O", 0.5856, 0.7119, 0.7517], ["O", 0.6127, 0.7161, 0.5285], ["O", 0.5221, 0.4016, 0.726], ["O", 0.0829, 0.6211, 0.5252], ["O", 0.3733, 0.5445, 0.8748], ["Zn", 0.8389, 0.5778, 0.6995], ["O", 0.8574, 0.3755, 0.4211], ["Zn", 0.5312, 0.2961, 0.7707], ["Mg", 0.415, 0.0159, 0.6894], ["Zn", 0.322, 0.1224, 0.8527], ["O", 0.959, 0.0894, 0.5853], ["O", 0.6209, 0.6481, 0.4307], ["Mg", 0.3911, 0.089, 0.5], ["Mg", 0.4199, 0.7907, 0.762], ["O", 0.0334, 0.819, 0.7115], ["Zn", 0.6731, 0.8068, 0.7112], ["O", 0.6913, 0.5198, 0.8761], ["O", 0.4207, 0.0081, 0.6301], ["Mg", 0.1727, 0.7778, 0.5111], ["O", 0.8734, 0.821, 0.877], ["Mg", 0.8008, 0.1151, 0.4749], ["Mg", 0.0228, 0.4322, 0.7152], ["O", 0.5311, 0.4508, 0.8081], ["O", 0.7294, 0.6839, 0.6693], ["O", 0.6802, 0.4834, 0.614], ["Zn", 0.5186, 0.5519, 0.7585], ["Mg", 0.0611, 0.9697, 0.6231], ["Mg", 0.4835, 0.8845, 0.8401], ["O", 0.5895, 0.9477, 0.6876], ["Zn", 0.9049, 0.2578, 0.556], ["Zn", 0.199, 0.88, 0.7], ["O", 0.6214, 0.1274, 0.9883], ["Zn", 0.1469, 0.4359, 0.6453], ["O", 0.5972, 0.7494, 0.8456], ["Mg", 0.5022, 0.244, 0.4447], ["O", 0.4618, 0.7564, 0.9558], ["Mg", 0.7175, 0.3686, 0.478], ["Zn", 0.8765, 0.1895, 0.8336], ["O", 0.832, 0.6804, 0.8109], ["Mg", 0.4357, 0.4092, 0.5066], ["O", 0.9525, 0.5794, 0.7448], ["O", 0.8059, 0.8616, 0.7462], ["Mg", 0.3852, 0.3726, 0.8403], ["Zn", 0.1179, 0.2309, 0.7978], ["Mg", 0.8646, 0.5005, 0.6174], ["Mg", 0.3584, 0.09, 0.766], ["Mg", 0.7529, 0.689, 0.8669], ["Zn", 0.8589, 0.5205, 0.791], ["Mg", 0.2036, 0.5535, 0.4714], ["O", 0.7598, 0.4376, 0.9606], ["Zn", 0.7948, 0.0336, 0.5824], ["O", 0.3488, 0.1778, 0.7119], ["O", 0.0391, 0.5038, 0.4502], ["O", 0.7763, 0.5136, 0.5056], ["O", 0.8187, 0.3583, 0.801], ["O", 0.4861, 0.0006, 0.5416], ["Mg", 0.4216, 0.3269, 0.6803], ["Zn", 0.9137, 0.9485, 0.7086], ["Mg", 0.3556, 0.9346, 0.5774], ["O", 0.5529, 0.4268, 0.4519], ["O", 0.8439, 0.6357, 0.5789], ["Zn", 0.1577, 0.4773, 0.5539], ["Zn", 0.1516, 0.8903, 0.9227], ["Mg", 0.6218, 0.1469, 0.5319], ["O", 0.2963, 0.4898, 0.956], ["O", 0.9878, 0.5405, 0.6593], ["O", 0.9351, 0.0198, 0.4501], ["Mg", 0.6273, 0.8861, 0.5426], ["O", 0.5238, 0.3303, 0.8848], ["O", 0.0344, 0.8518, 0.8069], ["O", 0.3506, 0.6231, 0.747], ["O", 0.45, 0.0144, 0.8807], ["O", 0.0318, 0.278, 0.8495], ["O", 0.0333, 0.3562, 0.5315], ["O", 0.2796, 0.9686, 0.9601], ["O", 0.8359, 0.3907, 0.7071], ["O", 0.0482, 0.0122, 0.8962], ["O", 0.1144, 0.2634, 0.651], ["Zn", 0.8073, 0.7633, 0.6201], ["O", 0.4327, 0.5017, 0.6572], ["Mg", 0.2456, 0.1415, 0.6282], ["O", 0.3669, 0.8737, 0.421], ["O", 0.5984, 0.2339, 0.6638], ["Zn", 0.9876, 0.7242, 0.847], ["Mg", 0.3447, 0.6395, 0.9267], ["Zn", 0.2687, 0.682, 0.8506], ["O", 0.6955, 0.187, 0.8443], ["Mg", 0.3148, 0.5934, 0.6903], ["O", 0.2693, 0.2579, 0.8851], ["O", 0.8032, 0.7778, 0.4508], ["Mg", 0.6884, 0.7989, 0.7922], ["Zn", 0.6445, 0.0918, 0.7971], ["O", 0.3203, 0.2828, 0.4389], ["O", 0.447, 0.1938, 0.8073], ["Zn", 0.4039, 0.4379, 0.6014], ["Zn", 0.64, 0.4117, 0.9221], ["Mg", 0.9499, 0.7574, 0.7628], ["O", 0.9858, 0.8087, 0.6191], ["O", 0.0119, 0.2642, 0.948], ["Zn", 0.2536, 0.4832, 0.7604], ["O", 0.2011, 0.4562, 0.7042], ["O", 0.4968, 0.2412, 0.5041], ["Mg", 0.0906, 0.1962, 0.9005], ["O", 0.2221, 0.0809, 0.8055]]}, "definitions": "The barrier for holes is the channel's valence edge less the insulator's, and that for electrons is the insulator's conduction edge less the channel's. By our own rule, the glass's valence edge passes over one filled level for every 20 anions, which in oxides usually puts it 0.2 to 0.7 eV under the highest, and with nitrogen can put it further. Its conduction edge passes over up to as many empty levels that are spread over fewer than ten atoms.", "run_times": ["r²SCAN and HSE06 on the channel's crystal in our DFT code (8 atoms): 26 s on 16 vCPUs (Intel Xeon).", "melt, quench and vibrations of the glass with PET-MAD, 6 runs (136 atoms): 1,378 to 4,436 s each on 4 vCPUs (AMD EPYC, Intel Xeon).", "r²SCAN relaxation of the glass in our DFT code, 6 runs (136 atoms): 295 to 636 s each on 16 vCPUs (AMD EPYC, Intel Xeon).", "levels of the glass in our DFT code, once with HSE06 and twice with dielectric-dependent PBE0, 6 runs (136 atoms): 418 to 1,185 s each on 16 vCPUs (AMD EPYC, Intel Xeon).", "melt and quench of the insulator on the channel with PET-MAD, 10 runs (256 atoms): 845 to 4,415 s each on 16 vCPUs (AMD EPYC, Intel Xeon).", "r²SCAN relaxation of the stack in our DFT code, 10 runs (256 atoms): 125 to 517 s each on 16 vCPUs (AMD EPYC, Intel Xeon)."]}